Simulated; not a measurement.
{"formula": "RbAgHgSe2", "space_group": "C2/m", "property": "relaxed structure and formation energy", "method": {"name": "r²SCAN+rVV10", "program": "dft"}, "notes": ["The values with spin–orbit coupling rest on a further run, with no atom moved. All the others leave it out.", "The hull is built from a list of measured and predicted phases of these elements, in the same method. Most of those were relaxed by a learned potential and then loosely by DFT, which in a few left the potential's cell as it was.", "In our tests the cohesive energies of 22 transition metals missed by 0.4 eV per atom on average, and a compound carries its elements' errors in proportion.", "A label such as Se1 counts that element's sites, in the structure's order.", "Our list of phases has no other structure of this formula, so none was compared.", "r²SCAN+rVV10 puts Cu's and Ag's filled d levels too high, so such a compound's gap is typically 0.6 to 1.1 eV too narrow, and can close."], "caution": "Some of these results are doubtful; see the notes after them.", "structure": {"cell": {"a": 13.554, "b": 4.403, "c": 10.03, "beta": 101.35}, "sites": [["Rb", "4i", 0.1676, 0, 0.183], ["Ag", "4i", 0.1375, 0, 0.5716], ["Hg", "4i", 0.4592, 0, 0.2871], ["Se", "4i", 0.128, 0, 0.837], ["Se", "4i", 0.3608, 0, 0.5716]], "relaxed_in": "r²SCAN+rVV10", "before_relaxation": {"source": "a calculated one from the Alexandria database", "space_group": "C2/m", "cell": {"a": 16.488, "b": 4.425, "c": 9.634, "beta": 107.95}, "sites": [["Rb", "4i", 0.2086, 0, 0.2186], ["Ag", "4i", 0.111, 0, 0.552], ["Hg", "4i", 0.4638, 0, 0.2584], ["Se", "4i", 0.1301, 0, 0.8376], ["Se", "4i", 0.3763, 0, 0.5896]]}}, "values": {"formation_energy_eV_per_atom": -0.591, "energy_above_hull_meV_per_atom": 41, "cohesive_energy_eV_per_atom": 2.62, "band_gap_eV": 0.3, "gap_is_direct": true, "least_direct_gap_eV": 0.3, "density_g_per_cm3": 6.25, "volume_Å3_per_atom": 29.34, "magnetic_order": "none", "formation_energy_with_spin_orbit_eV_per_atom": -0.597, "band_gap_with_spin_orbit_eV": 0.29, "least_direct_gap_with_spin_orbit_eV": 0.29, "dimensions_of_bonding": 3, "is_polar": false, "nearest_neighbours_Å": {"Hg–Se": 2.57, "Ag–Se": 2.63, "Rb–Se": 3.38}, "neighbours": {"Rb": "6 Se at 3.38 to 3.97 Å, 3 Hg at 3.88 Å and 3 Ag (2 at 3.92 and 1 at 4.00 Å) [1 more Se at 4.25 Å]", "Ag": "4 Se (2 at 2.63, 1 at 2.69 and 1 at 3.03 Å) and 2 Hg at 3.05 Å [AgSe₄, with angles of 83, 104, 114 and 123°]", "Hg": "4 Se (1 at 2.57, 2 at 2.69 and 1 at 3.38 Å) and 2 Ag at 3.05 Å [HgSe₄, with angles of 91, 100, 110 and 123°]", "Se1": "2 Hg at 2.69 Å, 1 Ag at 2.69 Å and 4 Rb (1 at 3.40, 2 at 3.57 and 1 at 3.97 Å)", "Se2": "2 Hg at 2.57 and 3.38 Å, 3 Ag (2 at 2.63 and 1 at 3.03 Å) and 2 Rb at 3.38 Å"}, "shortest_distances_of_other_pairs_Å": {"Ag–Ag": 3.72}, "lowest_mixture_of_other_formulas": [{"formula": "Rb2Hg3Se4", "space_group": "Ibam", "share_of_atoms": 0.6, "formation_energy_eV_per_atom": -0.714, "structure_is_from": "the Materials Project"}, {"formula": "RbAg3Se2", "space_group": "C2/m", "share_of_atoms": 0.4, "formation_energy_eV_per_atom": -0.509, "structure_is_from": "the Materials Project"}], "energy_above_that_mixture_meV_per_atom": 41}, "notes_on_the_results": {"notes": ["DFT reaches this structure both by itself and after a learned potential has taken the relaxation's first steps. No distortion of lower symmetry was looked for, except any that an order of spins or orbitals brings, so the crystal may be unstable against one.", "With a gap as narrow as this crystal's, r²SCAN+rVV10 can put the wrong valley lowest, as it does in Ge.", "The crystal's relaxation moved far from the starting structure.", "Through its 4 Se, Ag shares edges with 2 Ag and 2 Hg, and corners with 2 Ag (Ag–Se–Ag 114°) and 4 Hg. Through its 4 Se, Hg shares edges with 2 Ag and 1 Hg, and corners with 4 Ag and 2 Hg (Hg–Se–Hg 110°). That count leaves out Rb.", "The formation energy is relative to bcc Rb, fcc Ag, solid Hg and trigonal Se.", "No moments survive from a start with parallel spins.", "The band gap is direct, at Γ. The valence bands are as high at the zone-boundary point k = (0, 0, 0.5), to within 0.01 eV. Here k is in the reciprocal axes of the conventional cell.", "Spin–orbit coupling changes the gap by at most a third, and on average narrows the direct gaps by under a third of the least one, so the bands are taken not to be inverted by it."], "on_the_method": {"known_error": "On compounds with a large volume per atom in our tests, it missed measured formation enthalpies by 0.06 eV per atom and volumes by 1.7% on average. Its competing phases and elements may have used any of our builds. Put on one zero, their energies agreed within 0.13 meV per atom in nine of ten, but about one magnetic run in fifty ended in another state."}}, "run_times": {"relaxation_and_ground_state": ["The learned potential PET-MAD, first guess at the structure, which DFT may not use (10 atoms): 17 s on 4 vCPUs (Intel Xeon).", "r²SCAN+rVV10 single point, 5 runs (10 atoms): from 7 s (48 k-points, light settings) to 15 s (36 k-points, spin-polarised) on 4 vCPUs (Intel Xeon), summing to 59 s.", "r²SCAN+rVV10 single point, 3 runs (10 atoms): from 8 s (144 k-points) to 10 s (192 k-points) on 16 vCPUs, summing to 27 s.", "r²SCAN+rVV10 relaxation, 4 runs (10 atoms): from 5 s (30 k-points, 2 steps) to 15 s (60 k-points, 10 steps) on 16 vCPUs, summing to 42 s.", "r²SCAN+rVV10 single point with band energies, 2 runs (10 atoms, 96 k-points): 9 s (bands at 22 k-points) and 20 s (bands at 142 k-points) on 16 vCPUs (Intel Xeon).", "r²SCAN+rVV10 single point with band energies (10 atoms, 96 k-points, bands at 11 k-points): 20 s on 4 vCPUs (Intel Xeon).", "r²SCAN+rVV10+SOC single point with band energies, 2 runs (10 atoms, 48 k-points): 13 s (bands at 9 k-points) and 18 s (with a search for the band edges over many further k-points) on 16 vCPUs (Intel Xeon).", "Together these used 41 vCPU-minutes."]}}